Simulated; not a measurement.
{"what": "The least recoil energy that knocks Cl off a surface, as in sputtering and in the ion step of plasma atomic layer etching", "surface": "bare Cu(111), then modified (added Cl: 1 in the cell, or 1.5 per nm²)", "kick": "It's given to the Cl atom, along the outward normal.", "series": "Other records change the material, its ending, the modifier, its coverage, the kicked atoms or the angle.", "method": "Born–Oppenheimer molecular dynamics in plane-wave PAW DFT, with r²SCAN in VASP, a cutoff of 400 eV and no dipole correction. It has a shifted 2×2 mesh, Gaussian smearing of 0.2 eV, whose free energy it follows, and the PAW files Cl and Cu.", "search": "The kicked atoms are given one common velocity, and the rest start still, at 0 K. Velocity Verlet moves them on VASP's forces, with no thermostat and a time step that keeps each move under about 0.1 Å. As bonds stretch, the electrons are solved again from spin-polarised starts, and a lower state is taken. A trial near the threshold then goes back to about where that state became the lower. The energy that it still gains is added to the outward motion of the kicked atoms and their ligands. A trial ends once the leading atom has turned back, or has come clear, with whatever it carries, by 2.5 Å more than the covalent radii's sum and at least 4 Å, or by 0.8 Å less once it's over the whole slab and pulled by under 0.2 eV/Å. One that does neither in 1.6 ps or 700 steps, or that nears the slab's next image, counts as not leaving. One that is clear counts as leaving if it has energy to spare. That is its kinetic energy along the normal, less the binding that remains and the numerical drift of the total energy, of which a hot molecule, or one with atoms that weren't kicked, is charged only its rise's share. The binding comes from the slab and the fragment calculated apart, each neutral and as it stands. Kicks are tried until one that takes it off and one that doesn't lie within 6%. That assumes that a stronger kick never does less, which can fail where the atom runs into others or can take them with it. Where that seemed likely, a weaker kick was tried too.", "limits": "This is one site and one direction, and counts only the first flight. What leaves is taken to be neutral, and the electrons stay in their lowest state that was found. Their total spin is free to change, which a real flight may be too quick for, and would then cost more. There are no vibrations, which would spread the threshold, and no spin–orbit coupling, which would lower it for a heavy open-shell atom. It isn't the ion energy at which sputtering begins, since an ion passes on only part of its energy, and that has to be turned outwards.", "check_against_measurements": "Three thresholds in r²SCAN were checked against electron-beam damage. A threshold's largest part is the energy to free an atom, which was checked by 24 elements' cohesive energies, without zero-point or spin–orbit terms. In r²SCAN those are a mean of 0.36 eV (6%) off, and the differences between elements 0.51 eV (25%), of which 94% have the right sign. The three thresholds meet the marks that were set beforehand, but those differences miss theirs, of 20%, so a comparison between elemental solids is rough. Its bonds to other elements weren't checked.", "slab": "Cu₆₀Cl, over 66 Å². The slab was cut from the bulk crystal, with 5 atomic layers. The lowest 2 are held at the bulk's places. The modified layer is the lowest, in r²SCAN+rVV10 in our DFT code, of those that learned potentials proposed after 7,820 trial structures. A plasma leaves a layer that is less ordered, and often thicker. Its lattice is r²SCAN+rVV10's, from our DFT code. Its free atoms were relaxed in r²SCAN in VASP, to a largest force of 0.04 eV/Å.", "threshold_in_r²SCAN": {"eV": 3.57, "between_eV": [3.481, 3.672], "found": "where the spare energy vanishes, by interpolation", "the_Cl_leaves_just_above_it_as": "Cl", "ratio_to_the_frozen_removal_energy": 1.03}, "the_kicked_atoms": {"about": "In r²SCAN, before the kick. Bonds are judged by distance, up to 1.25 times the covalent radii's sum, but none is counted between a compound's cations, and only one for an H on a non-metal. Bader's charges scatter by about 0.1 e between like atoms.", "kicked_mass_Da": 35.5, "depth_of_the_Cl_under_the_highest_atom_Å": 0.0, "bonds_to_the_rest_Å": {"Cl–Cu": [2.37, 2.37, 2.38]}, "Bader_charges_e": {"the_kicked_Cl": -0.55, "mean_of_the_atoms_that_hold_it": {"Cu": 0.14}}}, "frozen_removal_energy": {"about": "The energy to take the kicked atoms far away with every atom frozen, theirs and the slab's, as single points on the r²SCAN structure. The slab and the free atoms are each neutral, and each the lowest that a few starting spins led to. The other methods start from r²SCAN's electronic states, and only rVV10 has long-range dispersion. Nothing relaxes, so it's more than a desorption energy.", "eV": {"r²SCAN": 3.47, "r²SCAN+rVV10": 3.64, "PBEsol": 3.7, "RPBE": 2.9}, "the_methods": "agree that it costs energy", "spread_eV": 0.8, "spread_%_of_r²SCAN's": 23.2, "moments_in_r²SCAN_μB": {"free Cl": 1, "the slab that is left": 0.0}}, "trials_in_r²SCAN": [{"kick_eV": 3.481, "outcome": "Cl comes clear, but would fall back", "after_fs": 121, "steps_calculated": 36, "highest_rise_Å": 2.89, "kinetic_energy_along_the_normal_eV": 0.3, "binding_that_remains_eV": 0.45, "spare_eV": -0.1, "gained_by_changes_of_spin_state_eV": 0.03, "drift_of_the_total_energy_%_of_the_kick": -1.6}, {"kick_eV": 3.672, "outcome": "Cl leaves", "after_fs": 113, "steps_calculated": 35, "highest_rise_Å": 2.95, "kinetic_energy_along_the_normal_eV": 0.43, "binding_that_remains_eV": 0.38, "spare_eV": 0.1, "drift_of_the_total_energy_%_of_the_kick": -1.5}, {"kick_eV": 5.158, "outcome": "Cl leaves", "after_fs": 72, "steps_calculated": 33, "highest_rise_Å": 2.93, "kinetic_energy_along_the_normal_eV": 1.96, "binding_that_remains_eV": 0.38, "spare_eV": 1.63, "drift_of_the_total_energy_%_of_the_kick": -0.9}], "the_slowest_flight_that_left": {"about": "In r²SCAN, after the kick of 3.672 eV. The rise, the kinetic energy and the pull are along the normal, for the centre of mass of the kicked atoms with any ligands that hung on them, less any that have broken away. Their moment is that within the PAW spheres, which hold only part of it.", "columns": ["fs", "rise_Å", "kinetic_energy_eV", "the_cell's_potential_energy_eV", "pull_back_eV_per_Å", "moment_μB"], "rows": [[13.45, 0.58, 3.0, 0.65, 1.76, 0.0], [25.25, 1.02, 2.22, 1.4, 1.71, 0.0], [42.32, 1.55, 1.41, 2.17, 1.35, 0.0], [64.02, 2.08, 0.86, 2.73, 0.79, 0.0], [85.92, 2.51, 0.58, 3.02, 0.5, 0.0]], "hardest_pull_eV_per_Å": 1.85, "at_a_rise_of_Å": 0.76, "as_Cl_comes_clear": {"angle_from_the_normal_deg": 0, "kinetic_energy_of_its_sideways_motion_eV": 0.0, "kinetic_energy_of_the_slab_eV": 0.05, "largest_move_of_an_atom_of_the_slab_Å": 0.13}}, "least_energy_of_a_particle_that_could_give_the_kick": {"about": "By the kinematics of one elastic head-on collision, from the r²SCAN threshold. They hold only for one direct hit from behind the atom, as by an electron that has crossed a thin foil, and aren't thresholds for a plasma's ions.", "an_ion_eV": {"He": 9.8, "Ne": 3.86, "Ar": 3.59, "Kr": 4.28, "Xe": 5.34}, "an_electron_keV": 54.8}, "tests_of_the_method": {"The frozen removal energy in r²SCAN on a shifted 4×4 mesh": {"eV": 3.42, "difference_eV": -0.05, "difference_%": -1.4}}, "structure": {"about": "In Å, with atoms counted from 0.", "cell": [[8.721, 0.0, 0.0], [-4.36, 7.553, 0.0], [0.0, 0.0, 24.0]], "symbols": ["Cu", "Cu", "Cu", "Cu", "Cu", "Cu", "Cu", "Cu", "Cu", "Cu", "Cu", "Cu", "Cu", "Cu", "Cu", "Cu", "Cu", "Cu", "Cu", "Cu", "Cu", "Cu", "Cu", "Cu", "Cu", "Cu", "Cu", "Cu", "Cu", "Cu", "Cu", "Cu", "Cu", "Cu", "Cu", "Cu", "Cu", "Cu", "Cu", "Cu", "Cu", "Cu", "Cu", "Cu", "Cu", "Cu", "Cu", "Cu", "Cu", "Cu", "Cu", "Cu", "Cu", "Cu", "Cu", "Cu", "Cu", "Cu", "Cu", "Cu", "Cl"], "positions": [[-1.454, 2.518, 2.0], [-1.454, 5.035, 2.0], [-3.634, 6.294, 2.0], [0.727, 1.259, 2.0], [0.727, 3.776, 2.0], [2.907, 0.0, 2.0], [2.907, 2.518, 2.0], [2.907, 5.035, 2.0], [0.727, 6.294, 2.0], [5.087, 1.259, 2.0], [5.087, 3.776, 2.0], [7.267, 0.0, 2.0], [-0.727, 1.259, 4.056], [-0.727, 3.776, 4.056], [-2.907, 5.035, 4.056], [1.454, 0.0, 4.056], [1.454, 2.518, 4.056], [-0.727, 6.294, 4.056], [3.634, 1.259, 4.056], [3.634, 3.776, 4.056], [1.454, 5.035, 4.056], [5.814, 0.0, 4.056], [5.814, 2.518, 4.056], [3.634, 6.294, 4.056], [0.002, 0.002, 6.108], [0.0, 2.517, 6.113], [-2.177, 3.774, 6.109], [-2.176, 6.29, 6.117], [2.177, 1.26, 6.109], [0.0, 5.032, 6.109], [4.36, 0.002, 6.11], [4.355, 2.519, 6.117], [2.177, 3.775, 6.109], [2.183, 6.299, 6.112], [6.541, 1.261, 6.108], [4.362, 5.036, 6.11], [-3.631, 6.299, 8.167], [0.723, 1.267, 8.199], [-1.446, 2.519, 8.199], [-1.445, 5.021, 8.196], [2.908, 0.006, 8.163], [0.722, 3.769, 8.198], [0.726, 6.292, 8.155], [5.09, 1.263, 8.167], [2.89, 2.518, 8.196], [2.906, 5.034, 8.155], [7.277, 0.017, 8.193], [5.092, 3.78, 8.162], [-2.918, 5.032, 10.208], [1.467, -0.03, 10.198], [-0.758, 1.207, 10.283], [-0.758, 3.811, 10.295], [-0.727, 6.297, 10.204], [1.495, 2.51, 10.295], [1.462, 5.051, 10.194], [5.802, -0.008, 10.204], [3.635, 1.248, 10.208], [3.635, 3.778, 10.204], [3.632, 6.28, 10.204], [5.776, 2.514, 10.198], [-0.004, 2.515, 12.126]], "held_atoms": [0, 1, 2, 3, 4, 5, 6, 7, 8, 9, 10, 11, 12, 13, 14, 15, 16, 17, 18, 19, 20, 21, 22, 23], "kicked_atoms": [60], "direction_of_the_kick": [0, 0, 1], "moves_of_over_0.2_Å_by_the_end_of_the_trial_at_3.672_eV": {"Cl 60": [0.0, 0.01, 2.95]}}, "run_times": ["r²SCAN relaxation in VASP (61 atoms): 951 s on 32 vCPUs (AMD EPYC).", "single point in VASP (r²SCAN), 7 runs (60 to 61 atoms): 227 to 1,382 s each on 32 vCPUs (AMD EPYC, Intel Xeon).", "single points of a free atom or molecule in VASP, in several spin states (r²SCAN) (1 atoms): 31 s on 16 vCPUs (AMD EPYC).", "a leg of a r²SCAN trajectory in VASP, 5 runs (61 atoms): 3,077 to 4,909 s each on 32 vCPUs (AMD EPYC, Intel Xeon).", "single points in VASP (r²SCAN, r²SCAN+rVV10, PBEsol, RPBE), 2 runs (60 to 61 atoms): 357 to 508 s each on 32 vCPUs (Intel Xeon).", "single points of a free atom or molecule in VASP, in several spin states (r²SCAN, r²SCAN+rVV10, PBEsol, RPBE) (1 atoms): 41 s on 16 vCPUs (AMD EPYC).", "r²SCAN single point in VASP, with Bader's charges by critic2 (61 atoms): 220 s on 32 vCPUs (AMD EPYC)."]}